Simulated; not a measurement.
{"formula": "Cs3Sn2GeBr9", "space_group": "P-3m1", "property": "refractive index and optical absorption", "method": {"name": "r²SCAN with spin–orbit coupling, by independent particles, with the shift that would give HSE06's gap without the coupling, and without excitons, local fields or phonons", "program": "dft", "known_error": "In our tests it missed 15 measured gaps of compounds of Tl, Pb or Bi by 0.4 eV on average, mostly too low, and eight refractive indices were 4% too high."}, "notes": ["Each transition is smeared by 0.1 eV, which limits how well an onset is placed.", "If this is a halide perovskite, its gap with the coupling is far too narrow: in our tests by 0.5 eV with germanium, and in static cubic cells by 1.1 to 2.1 with tin and 1.5 with lead.", "The remaining notes are on the crystal's structure and ground state.", "The ground state's two gaps alone don't show whether spin–orbit coupling has inverted the bands.", "With spin–orbit coupling a gap in r²SCAN+rVV10 is usually too narrow, unless the bands are inverted, so it needn't be nearer the real one than the gap without."], "caution": "Some of these results are doubtful; see the notes after them.", "structure": {"cell": {"a": 8.024, "c": 9.83}, "sites": [["Cs", "1a", 0, 0, 0], ["Cs", "2d", "1/3", "2/3", 0.3359], ["Sn", "2d", "1/3", "2/3", 0.8261], ["Ge", "1b", 0, 0, 0.5], ["Br", "3e", 0.5, 0, 0], ["Br", "6i", 0.1617, 0.8383, 0.6609]], "relaxed_in": "r²SCAN+rVV10", "starting_structure": "a calculated one from the Alexandria database"}, "values": {"refractive_index_at_long_wavelengths": 2.72, "electronic_permittivity": 7.38, "refractive_index_at_589_nm": 2.87, "refractive_index_at_589_nm_by_polarisation": {"across c": 2.88, "along c": 2.86}, "birefringence_at_long_wavelengths": 0.017, "birefringence_at_589_nm": 0.028, "abbe_number": null, "onset_of_direct_absorption_at_1_per_μm_eV": 0.46, "onset_above_band_gap_eV": 0.0, "onset_of_direct_absorption_at_10_per_μm_eV": 1.71, "direct_absorption_at_589_nm_per_μm": 16, "efficiency_of_an_ideal_solar_cell_0.5_μm_thick_by_direct_absorption_percent": 11.3}, "ground_state": {"method": "r²SCAN+rVV10", "program": "dft", "energy_above_hull_meV_per_atom": 15, "magnetic_order": "none"}, "notes_on_the_results": {"notes": ["Every transition is moved up by 0.25 eV, which without the coupling would make the least direct gap 0.75 eV, as in HSE06. The coupling narrows r²SCAN's least direct gap by 0.29 eV, to 0.21 eV, which the shift makes 0.46 eV. It narrows r²SCAN's band gap by 0.29 eV, and the same change turns the 0.75 eV in HSE06 into 0.46 eV.", "Up to 7 eV, the mean ε₂, smoothed by 0.1 eV, has peaks of 5.4 at 2.5 eV and 3.3 at 5.0 eV.", "Light of 589 nm lies above the direct gap, so the index there is the real part of a complex one, which we haven't tested and which can change fast with the wavelength. The mean index doesn't rise from 656 nm to 486, where it is 2.65 and 2.53, so it has no Abbe number.", "Sunlight (AM1.5G) offers 66.8 mA/cm² above the band gap of 0.46 eV, of which a film 500 nm thick on a mirror, with no reflection at its front, absorbs 59.9. With only the radiative loss of a perfect absorber with that gap, a film's efficiency would be 11.3%. That is as uncertain as the absorption near the edge.", "Without the coupling, by the same functional and shift, absorption would reach 1 per μm at 0.75 eV, which is at its band gap of 0.75 eV; at 589 nm the absorption would be 14 per μm and the index 2.91; a film's efficiency would be 23.6%.", "The shift exceeds the unshifted direct gap with the coupling, so the strength of the absorption near the edge is uncertain.", "The remaining notes are on the crystal's structure and ground state.", "In r²SCAN+rVV10, a gap as narrow as this crystal's is often half the real one, or less."]}, "run_times": {"this_property": ["r²SCAN single point, 2 runs (15 atoms): 12 s (18 k-points) and 23 s (100 k-points) on 4 vCPUs (Intel Xeon).", "r²SCAN single point with band energies (15 atoms, 4×4×4 k-mesh, bands at 38 k-points): 16 s on 16 vCPUs (Intel Xeon).", "r²SCAN single point with band energies (15 atoms, 4×4×4 k-mesh, bands at 3 k-points): 20 s on 4 vCPUs (Intel Xeon).", "HSE06 single point with band energies (15 atoms, 36 k-points, bands at 1 k-point): 16 s on 16 vCPUs (AMD EPYC).", "r²SCAN+SOC single point with band energies (15 atoms, 36 k-points, with a search for the band edges over many further k-points): 15 s on 16 vCPUs (Intel Xeon).", "r²SCAN+SOC single point with independent-particle optics (15 atoms, 4×4×4 k-mesh, 12×12×12 k-mesh for the optics, 318 bands): 19 min on 16 vCPUs (Intel Xeon).", "r²SCAN single point with independent-particle optics (15 atoms, 4×4×4 k-mesh, 12×12×12 k-mesh for the optics, 159 bands): 82 s on 16 vCPUs (Intel Xeon).", "r²SCAN single point with independent-particle optics (15 atoms, 72 k-points, 159 bands, k·p interpolation between the k-points): 2.2 min on 4 vCPUs (Intel Xeon).", "Together these used 6.0 vCPU-hours."]}}